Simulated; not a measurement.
{"material": "amorphous Ge₃₂Sb₂₆Te₂₈Se₁₄", "family": "selector and phase-change alloys", "design": {"base": "Ge", "second": "Se", "second_percent": 14, "third": "Te", "third_percent": 28, "fourth": "Sb", "fourth_percent": 26}, "nominal_atomic_percent": {"Ge": 32.0, "Sb": 26.0, "Se": 14.0, "Te": 28.0}, "method": "One cell of this glass, which learned potentials quenched from the melt and DFT then relaxed. One cell's values scatter about the glass's. The melts were cooled under a load, which was chosen to bring six trial glasses near their measured densities. So fast a quench leaves more disorder than a real glass has, and the composition may really crystallise or unmix. VASP then calculated the cells in r²SCAN+rVV10 at one k-point, without spin. A cell counts as relaxed if no force is over 0.15 eV/Å. A learned potential proposes how the ions follow a strain or a field, and directions in which it slides are pinned. That can leave one cell's modulus a fifth too high. The moduli are Voigt's averages, an upper bound. Neighbours are counted within 0.4 Å of the sum of their covalent radii but not across four-membered rings, and their means are over the atoms. The mean bond length averages each kind of bond's median. The formation energy is from the elements' crystals and molecules, whose runs had their own cutoff and k-meshes, with no correction. The electrons' responses are plain r²SCAN's. The spectrum is of independent electrons on a finer mesh, with the empty bands raised by HSE06's shift. Tauc's line is fitted where α is 100,000 to 400,000 per cm. The index is at 1550 nm, from that spectrum alone. The index leaves out the defects' absorption, below the Tauc gap or under 0.25 eV in r²SCAN. A nearly gapless cell's index can be a fifth from the others'.", "check_against_measurements": {"summary": "Against measurements on chalcogenide films and glasses, this method's mean error, and its root-mean-square error in a change, were: density 3% low and 4% (32 cases, and 1 with no value); Young's modulus 14% low and 20% (32 cases); index 7% high and 11% (18 cases); dielectric constant κ 4% high and 24% (8 cases, and 2 with no value); Tauc gap 22% low and 29% (27 cases). Over amorphous materials of all sorts, they were 1% high and 2% for 50 bond lengths, and 1% high and 13% for 53 coordination numbers. Between like materials the Tauc gap did no better than predicting no change. There were too few cases to judge dielectric constant κ. No formation energy or thermal conductivity was compared.", "properties": {"density": {"bar": "met", "least_change_taken_as_resolved": "10%"}, "Young's modulus": {"bar": "missed, with an error in a change of 20%, against a bar of 13% and 44% for predicting no change", "least_change_taken_as_resolved": "22%"}, "refractive index": {"bar": "missed, with an error in a change of 11%, against a bar of 3.5% and 22% for predicting no change", "least_change_taken_as_resolved": "13%"}, "mean bond length": {"bar": "missed, with an error in a change of 2.7% among films, against a bar of 2% and 22% for predicting no change", "least_change_taken_as_resolved": "4%"}, "mean coordination number": {"bar": "missed, with an error in a change of 13% (15% among films), against a bar of 10% and 69% for predicting no change", "least_change_taken_as_resolved": "17%"}}, "failed": {"Tauc gap, between like materials": "an error in a change of 29%, against a bar of 9% and 24% for predicting no change"}}, "atoms_in_the_cell": {"Ge": 32, "Sb": 26, "Se": 14, "Te": 28}, "density_g_per_cm3": 5.568, "youngs_modulus_gpa": 31.044, "mean_coordination": 2.98, "mean_bond_length_angstrom": 2.688, "formation_energy_ev_per_atom": 0.014, "refractive_index": 4.832, "tauc_gap_ev": 0.481, "bulk_modulus_gpa": 21.278, "shear_modulus_gpa": 12.35, "hse06_gap_between_levels_at_gamma_ev": 0.55, "failures": ["It gave no response to a field. Its gap in r²SCAN is under 0.25 eV, which is too narrow for a finite field."], "structure_from_the_learned_potential": {"cubic_cell_side_angstrom": 14.408, "positions_angstrom": {"Ge": [[8.147, 10.348, 0.861], [12.454, 2.392, 0.405], [5.241, 3.864, 3.233], [5.246, 5.149, 8.789], [11.519, 9.401, 0.463], [10.998, 11.048, 13.131], [5.36, 9.318, 9.505], [5.896, 5.925, 1.897], [11.786, 0.29, 5.877], [7.012, 1.854, 12.513], [14.176, 8.034, 13.553], [7.918, 0.015, 7.323], [4.036, 7.029, 0.643], [7.573, 8.241, 14.002], [3.84, 12.298, 7.272], [11.334, 8.437, 9.96], [9.323, 13.039, 3.441], [8.904, 2.504, 4.278], [3.133, 0.167, 7.941], [2.647, 3.768, 6.312], [12.989, 3.578, 11.664], [5.803, 5.398, 11.154], [5.964, 13.344, 0.196], [5.031, 7.746, 11.41], [10.418, 6.518, 11.439], [6.347, 1.765, 2.003], [6.313, 12.367, 7.494], [0.23, 2.529, 2.827], [13.604, 12.468, 3.478], [11.928, 10.577, 10.951], [0.282, 11.956, 13.003], [3.998, 4.208, 12.297]], "Sb": [[3.003, 12.163, 4.691], [4.726, 1.027, 10.028], [14.239, 12.036, 8.299], [3.447, 8.044, 6.79], [8.327, 0.845, 0.396], [6.242, 2.674, 8.158], [11.568, 8.414, 6.409], [8.697, 6.769, 5.218], [1.582, 6.224, 3.079], [0.404, 0.313, 7.477], [3.761, 5.663, 4.852], [12.14, 5.038, 4.294], [12.629, 0.184, 11.353], [11.646, 12.717, 9.391], [8.144, 4.256, 11.83], [2.242, 11.631, 0.354], [2.962, 1.212, 14.311], [2.496, 2.729, 10.656], [2.199, 5.665, 13.622], [13.622, 5.338, 8.382], [8.887, 3.064, 9.306], [2.945, 10.24, 8.768], [4.808, 9.658, 4.819], [6.135, 7.45, 7.673], [12.997, 11.202, 5.845], [2.578, 4.904, 8.729]], "Se": [[13.786, 9.555, 1.067], [4.482, 0.138, 1.829], [13.558, 5.794, 10.979], [10.451, 2.344, 6.048], [0.101, 2.746, 13.269], [10.171, 6.405, 3.156], [5.303, 2.996, 13.928], [13.263, 4.414, 1.813], [2.85, 8.398, 2.225], [11.051, 3.482, 13.021], [7.758, 5.997, 0.364], [5.183, 8.771, 13.673], [14.171, 9.972, 11.678], [6.973, 10.547, 5.987]], "Te": [[7.231, 4.29, 5.292], [4.001, 1.57, 5.837], [11.564, 6.954, 13.925], [9.887, 12.713, 6.134], [1.127, 10.054, 5.024], [8.439, 8.425, 11.579], [6.123, 11.408, 2.029], [4.032, 12.599, 12.827], [6.833, 11.414, 9.875], [0.961, 14.037, 1.24], [13.701, 7.408, 4.333], [8.624, 12.0, 13.289], [8.763, 0.306, 9.941], [9.618, 9.41, 8.256], [13.613, 8.33, 8.406], [11.723, 0.058, 3.192], [10.906, 5.641, 7.302], [0.921, 14.215, 4.717], [7.275, 0.475, 4.216], [9.475, 3.166, 1.822], [10.128, 10.135, 2.544], [12.476, 12.953, 14.058], [2.614, 3.421, 1.704], [0.176, 3.414, 5.467], [12.844, 2.39, 9.356], [6.732, 7.989, 3.37], [2.447, 7.45, 11.338], [0.931, 13.794, 11.249]]}}, "structure_relaxed_by_dft": {"cubic_cell_side_angstrom": 14.474, "positions_angstrom": {"Ge": [[8.216, 10.431, 0.874], [12.483, 2.442, 0.412], [5.253, 3.882, 3.378], [5.229, 5.131, 8.842], [11.629, 9.435, 0.438], [11.093, 11.058, 13.145], [5.384, 9.395, 9.578], [5.921, 5.935, 1.946], [11.831, 0.29, 5.959], [6.898, 1.873, 12.672], [14.173, 8.046, 13.514], [8.045, 14.474, 7.342], [4.084, 7.092, 0.677], [7.618, 8.296, 14.1], [3.949, 12.402, 7.323], [11.42, 8.413, 9.986], [9.394, 13.142, 3.41], [8.863, 2.494, 4.359], [3.208, 0.2, 8.018], [2.565, 3.778, 6.273], [13.015, 3.613, 11.731], [5.786, 5.392, 11.204], [6.01, 13.36, 0.097], [5.075, 7.771, 11.459], [10.384, 6.485, 11.497], [6.406, 1.75, 2.008], [6.435, 12.396, 7.494], [0.108, 2.558, 2.81], [13.66, 12.521, 3.483], [11.974, 10.604, 10.923], [0.254, 12.042, 13.001], [3.954, 4.275, 12.398]], "Sb": [[3.077, 12.245, 4.733], [4.745, 1.064, 10.146], [14.395, 12.076, 8.336], [3.496, 8.109, 6.891], [8.422, 0.866, 0.399], [6.287, 2.681, 8.252], [11.544, 8.407, 6.433], [8.75, 6.85, 5.322], [1.556, 6.299, 3.035], [0.504, 0.315, 7.532], [3.687, 5.754, 4.868], [12.127, 5.044, 4.228], [12.593, 0.164, 11.343], [11.75, 12.748, 9.317], [8.108, 4.259, 11.937], [2.249, 11.666, 0.248], [3.016, 1.242, 14.372], [2.472, 2.714, 10.747], [2.187, 5.774, 13.714], [13.765, 5.388, 8.451], [8.903, 3.056, 9.437], [2.999, 10.386, 8.851], [4.884, 9.658, 4.818], [6.175, 7.432, 7.79], [13.16, 11.202, 5.856], [2.536, 4.821, 8.752]], "Se": [[13.916, 9.539, 1.023], [4.553, 0.084, 1.735], [13.701, 5.807, 11.049], [10.417, 2.3, 6.127], [0.039, 2.758, 13.342], [10.108, 6.403, 3.174], [5.262, 3.162, 14.111], [13.295, 4.527, 1.807], [2.858, 8.462, 2.269], [11.063, 3.509, 13.099], [7.75, 6.035, 0.354], [5.208, 8.814, 13.734], [14.257, 10.07, 11.652], [7.062, 10.615, 5.941]], "Te": [[7.219, 4.33, 5.364], [3.982, 1.63, 5.847], [11.576, 6.967, 14.001], [9.962, 12.742, 6.11], [1.21, 10.099, 5.035], [8.492, 8.441, 11.652], [6.165, 11.47, 2.009], [4.021, 12.621, 12.775], [6.911, 11.484, 9.924], [1.042, 14.063, 1.218], [13.702, 7.423, 4.304], [8.715, 12.007, 13.304], [8.844, 0.281, 10.037], [9.68, 9.463, 8.314], [13.731, 8.366, 8.331], [11.81, 0.08, 3.248], [10.963, 5.671, 7.311], [0.986, 14.283, 4.725], [7.264, 0.416, 4.245], [9.459, 3.182, 1.891], [10.244, 10.24, 2.515], [12.524, 13.015, 14.111], [2.532, 3.346, 1.772], [0.071, 3.372, 5.488], [12.974, 2.372, 9.44], [6.83, 8.038, 3.392], [2.47, 7.506, 11.427], [0.902, 13.952, 11.318]]}}, "run_times": ["melt and quench on a learned NEP in LAMMPS, and an anneal on PET-MAD-S 1.6, 6 runs (100 atoms): 694 to 1,332 s each on 4 vCPUs (AMD EPYC, Intel Xeon).", "r²SCAN+rVV10 relaxation in VASP, 6 runs (100 atoms): 519 to 1,169 s each on 16 vCPUs (AMD EPYC).", "r²SCAN response to a field in VASP, with no result, 3 runs: 57 to 154 s each on 16 vCPUs (AMD EPYC, Intel Xeon).", "r²SCAN+rVV10 elastic constants in VASP, 6 runs (100 atoms): 714 to 1,047 s each on 16 vCPUs (AMD EPYC).", "HSE06 levels in VASP, 4 runs (100 atoms): 141 to 250 s each on 16 vCPUs (AMD EPYC, Intel Xeon).", "r²SCAN optical spectrum in VASP, 4 runs (100 atoms): 375 to 1,106 s each on 16 vCPUs (AMD EPYC, Intel Xeon).", "r²SCAN response to a field in VASP (100 atoms): 3,101 s on 16 vCPUs (AMD EPYC).", "r²SCAN+rVV10 force constants in VASP (100 atoms): 501 s on 16 vCPUs (Intel Xeon)."]}